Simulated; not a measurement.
{"formula": "CuPtSbO6", "space_group": "C2/c", "property": "magnetic ground state among collinear orders", "method": {"name": "r²SCAN+U (U = 3 eV on Cu)", "program": "dft", "known_error": "It can choose the wrong order, or give one to a crystal that really has none, and on three antiferromagnets of divalent Cu in our tests, r²SCAN with a U made the strongest coupling 1.3 to 1.9 times the measured one. Its competing phases and elements may have used any of our builds. Put on one zero, their energies agreed within 0.13 meV per atom in nine of ten, but about one magnetic run in fifty ended in another state."}, "notes": ["The moments are spins alone, and a site's is that within a sphere whose radius is about 0.4 of its atom's shortest bond.", "A label such as O2 counts that element's sites, in the structure's order.", "The values with spin–orbit coupling rest on a further run, with no atom moved and the spins started along c. All the others leave it out.", "In our tests on ten oxides and oxychlorides of divalent Cu, the gap in r²SCAN with a U missed measured ones by 0.4 eV on average, and was from 1.0 too narrow to 0.4 too wide.", "With spin–orbit coupling a gap in r²SCAN+U is usually too narrow, so it needn't be nearer the real one than the gap without.", "Where Cu is beyond divalent, the gap and the moments can be false: r²SCAN with a U gave both to LaCuO₃, whose films are paramagnetic metals (Wang et al., arXiv:2504.07369, 2025).", "With a U, an order of the d orbitals can distort a crystal far more than it really does."], "caution": "Some of these results are doubtful; see the notes after them.", "values": {"magnetic_order": "antiferromagnetic", "kind_of_order_is_decided_in_this_method": true, "net_moment_μB_per_formula_unit": 0.0, "site_moments_μB": {"Cu": [0.73, -0.73], "O2": [0.09, -0.09], "O3": [0.05, -0.05], "O1": [0.26, -0.26]}, "with_spin_orbit": {"sizes_of_spin_moments_μB": {"Cu": 0.73, "O": {"from": 0.05, "to": 0.25}}}, "without_it_on_the_same_k_points": {"sizes_of_spin_moments_μB": {"Cu": 0.73, "O": {"from": 0.05, "to": 0.26}}}, "list_of_orders": [{"order": "the ground state's order (spins opposed in all of the Cu–Cu pairs at 4.37 Å and all at 5.12 Å)", "energy_meV_per_magnetic_atom": -30}, {"order": "spins opposed in none of the Cu–Cu pairs at 4.37 Å and all at 5.12 Å", "energy_meV_per_magnetic_atom": -29}, {"order": "spins opposed in half of the Cu–Cu pairs at 4.37 Å and half at 5.12 Å", "energy_meV_per_magnetic_atom": -10.9}, {"order": "spins opposed in all of the Cu–Cu pairs at 4.37 Å and none at 5.12 Å", "energy_meV_per_magnetic_atom": -5.6}, {"order": "parallel spins", "energy_meV_per_magnetic_atom": 0}]}, "structure": {"cell": {"a": 5.409, "b": 8.697, "c": 8.73, "beta": 97.46}, "sites": [["Cu", "4a", 0, 0, 0], ["Pt", "4e", 0, 0.331, 0.25], ["Sb", "4e", 0, 0.6733, 0.25], ["O", "8f", 0.1209, 0.4974, 0.1292], ["O", "8f", 0.1587, 0.1689, 0.1304], ["O", "8f", 0.16, 0.1722, 0.6285]], "relaxed_in": "r²SCAN+U (U = 3 eV on Cu)", "starting_structure": "a calculated one from the Alexandria database"}, "ground_state": {"method": "r²SCAN+U", "program": "dft", "energy_above_hull_meV_per_atom": 99}, "notes_on_the_results": {"notes": ["By their coarse meshes of k-points, the list's energies can be several meV off.", "The crystal's relaxation began in space group P-31c with 18 atoms in the primitive cell, and didn't keep that symmetry.", "Spins are opposed in all of the Cu–Cu pairs at 4.36 Å and in all at 5.12 Å. The spins form alternating (011) layers, 3.1 Å apart.", "This is the lowest state found from 17 collinear starts. The list's distances and energies, per Cu, are from rougher runs with fewer k-points, on the structure relaxed from parallel spins. With the two compared states relaxed and with the full k-points, this state lies 35 meV per Cu below parallel spins. The list leaves out further states, from −17.9 up.", "The electrons with a U may settle in several states, and this is the lowest that a search found in this cell. The orbitals with a U have less symmetry than the starting structure, and the atoms were free to follow. A run that starts from free atoms' orbitals, with high parallel spins, ends instead in a metal. That lies 11 meV per atom above the lowest state that a search of the orbitals finds, with both on a starting guess that a learned potential had relaxed and DFT hadn't."]}}